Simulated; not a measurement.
{"formula": "Ta6CN2", "space_group": "P-31m", "property": "surface energy and work function", "of": {"face": "(0 0 0 1)", "terminations": ["3 Ta, with C at 1.22 Å beneath it as cut", "2 N, with 3 Ta at 1.25 Å beneath it as cut"]}, "method": {"name": "r²SCAN on a slab", "program": "dft", "known_error": "In our r²SCAN tests, work functions were 0.2 eV too low on average and up to 0.7 (37 faces of 16 crystals), and five elements' mean surface energies within 21% of measurement; compounds' are untested."}, "notes": ["The surface stress is rough: in our test on one face of a metal, it went from 0.8 to 1.9 N/m with the mesh and the thickness.", "The cut breaks 36.7 Ta–Ta (3.05 to 3.06 Å) and 24.5 Ta–N (2.16 Å) bonds per nm², for the two new faces together.", "The slab's two sides differ, so its energy and stress are their means, and any pair of numbers is in the order of the terminations.", "The slab is bare and stoichiometric. A learned potential (PET-OMat) chose its cut and starting positions, from which r²SCAN relaxed it, with its middle held. A reconstruction may have been missed, and no other thickness was tried.", "The values leave out spin–orbit coupling."], "structure": {"cell": {"a": 5.318, "c": 4.937}, "sites": [["Ta", "6k", 0.3347, 0, 0.2477], ["C", "1a", 0, 0, 0], ["N", "2d", "1/3", "2/3", 0.5]], "relaxed_in": "r²SCAN", "starting_structure": "a calculated one, made by putting other elements into a structure from the Materials Project or the Crystallography Open Database and relaxing it with the learned potential PET-OMat", "slab": {"atoms": 27, "thickness_A": 14.8, "surface_cell": {"a": 5.32, "b": 5.32, "gamma": 120.0}}}, "values": {"mean_surface_energy_J_per_m2": 3.02, "work_function_eV": [4.78, 5.0], "mean_tensile_surface_stress_averaged_over_directions_N_per_m": 0.1, "outer_atoms_move_out_from_slab_middle_A": [{"Ta": -0.07}, {"N": -0.34}]}, "ground_state": {"method": "r²SCAN", "program": "dft", "energy_above_hull_meV_per_atom": 21, "magnetic_order": "none"}, "notes_on_the_results": {"notes": ["Another cut of this face gives 2.93 J/m².", "The remaining notes are on the crystal's structure and ground state.", "The crystal lies 21 meV per atom above another structure of this formula, one from our own calculations in space group P312."]}, "run_times": {"this_property": ["The learned potential PET-OMat, first guess at the structure, which DFT may not use (9 atoms): 13 s on 4 vCPUs (AMD EPYC).", "The learned potential PET-OMat, screening and relaxations of candidate slabs, 3 runs (at most 112 atoms): from 46 s (1 face) to 6.3 min (12 faces) on 16 vCPUs, summing to 8.1 min.", "r²SCAN relaxation in a fixed cell (27 atoms, 56 k-points, cell with vacuum, 6 steps): 2.4 min on 4 vCPUs (Intel Xeon Platinum 8488C).", "r²SCAN relaxation in a fixed cell (27 atoms, 49 k-points, cell with vacuum, 6 steps): 15 s on 16 vCPUs (AMD EPYC).", "r²SCAN relaxation in a fixed cell (54 atoms, 28 k-points, cell with vacuum, 6 steps): 4 s on one H100 GPU.", "r²SCAN single point, 4 runs: from 95 s (9 atoms, 1,815 k-points) to 4.3 min (27 atoms, 121 k-points, cell with vacuum) on 4 vCPUs (Intel Xeon), summing to 10 min.", "r²SCAN single point, 3 runs: from 6 s (9 atoms, 1,694 k-points) to 79 s (54 atoms, 66 k-points, cell with vacuum) on 16 vCPUs, summing to 1.7 min.", "r²SCAN relaxation in a fixed cell (36 atoms, 35 k-points, cell with vacuum, 7 steps): 77 s on 16 vCPUs (AMD EPYC).", "r²SCAN single point (36 atoms, 88 k-points, cell with vacuum): 89 s on 16 vCPUs (AMD EPYC).", "Together these used 4.3 vCPU-hours and 4 s of an H100.", "These runs were for 4 cuts of its faces together."]}}